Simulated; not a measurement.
{"formula": "KH3Se2O8", "space_group": "P2_1/c", "property": "point defect", "of": {"defect": "Ba on K's site"}, "method": {"name": "HSE06 supercell at one k-point, with the atoms held where r²SCAN left them after a search in PBEsol, and corrected for its size", "program": "VASP 6.6.1, with our DFT code for the band gap and the permittivities, and pydefect 0.10.1 for the correction"}, "notes": ["Charges from +1 to −1 were calculated, in a supercell of 112 atoms whose images lie 9.4 Å apart. There, at one mean-value k-point, away from Γ, VASP relaxed twelve defect structures with PBEsol, and then, with r²SCAN, the best at each charge that the defect held. A relaxation stops, often at its first step in the second functional, once it is predicted to gain under 4 meV more in the first or 8 meV in the second, and that gain is counted. One that runs out of steps may have up to 50 meV left. The size correction (after Kumagai and Oba) uses a static permittivity of 4.6 to 5.8 by axis.", "This Ba has its usual valence at a charge of +1, so at −1 the last electrons may be trapped on the host's atoms beside it. Only the nearest neighbours are listed, so longer bonds may be left out.", "The remaining notes are on the crystal's structure and ground state.", "The gap in r²SCAN is typically 20 to 30% too narrow, by our tests."], "caution": "Some of these results are doubtful; see the notes after them.", "structure": {"cell": {"a": 7.87, "b": 11.998, "c": 8.688, "beta": 111.07}, "sites": [["K", "4e", 0.1343, 0.2473, 0.0471], ["H", "4e", 0.2288, 0.5744, 0.4996], ["H", "4e", 0.2602, 0.6254, 0.8465], ["H", "4e", 0.3504, 0.571, 0.2029], ["Se", "4e", 0.0564, 0.4996, 0.2549], ["Se", "4e", 0.4315, 0.7163, 0.0763], ["O", "4e", 0.0485, 0.62, 0.7645], ["O", "4e", 0.0697, 0.1095, 0.278], ["O", "4e", 0.192, 0.0041, 0.649], ["O", "4e", 0.1933, 0.4964, 0.4625], ["O", "4e", 0.2497, 0.7098, 0.5442], ["O", "4e", 0.3782, 0.2206, 0.8802], ["O", "4e", 0.3975, 0.6345, 0.9066], ["O", "4e", 0.46, 0.626, 0.2347]], "relaxed_in": "r²SCAN", "starting_structure": "a measured one from the Crystallography Open Database"}, "values": {"host_band_gap_eV": 5.83, "stable_charges": null, "transition_levels": [{"charges": "+1/-1", "above_valence_band_eV": null, "below_conduction_band_eV": null}]}, "ground_state": {"method": "r²SCAN", "program": "our DFT code", "energy_above_hull_meV_per_atom": 2, "magnetic_order": "none"}, "notes_on_the_results": {"notes": ["VASP then ran HSE06 on three of the defect's structures and on the perfect cell, with the atoms held. Those are the states that were stable in r²SCAN or might become so, and the hybrid hasn't tested any other charge. The valence-band top is the perfect cell's highest level, moved by r²SCAN's step from its k-point to the true top, and the gap of 5.8 eV is HSE06's by our DFT code.", "The study in r²SCAN has these doubts. At a charge of −1, but for the move of the conduction-band bottom to HSE06's, electrons are bound hardly more deeply than in the perfect crystal, if at all, and may lie on the host. So that charge isn't counted. Whether a charge more negative than +1 is stable isn't known, since that turns on an energy that this method can't give. The hybrid ran only on its structures, so a level beside a charge of −1 isn't settled here either.", "As the Fermi level rises through the gap, the defect's charge seems to go from +1 to −1. (+1/−1) isn't settled, and came out 3.39 eV above the valence-band top and 2.44 eV below the conduction-band bottom. It takes more than one electron at once (negative U), and there the charge 0 lies 0.62 eV higher.", "Counting from the valence-band top, the study from r²SCAN's energies, in the same gap, has (+1/−1) at 3.25 eV. Not all of that study's levels are settled.", "At a charge of +1, it has 9 O at 2.74 to 3.06 Å, where K had 9 O at 2.78 to 3.10 Å. At a charge of −1, it has 10 O at 2.76 to 3.19 Å and 1 H at 3.28 Å, where K had 9 O at 2.78 to 3.10 Å and 1 H at 3.44 Å, and one O atom has moved 1.6 Å off its site.", "At a charge of −1, HSE06 leaves a force of 0.8 eV/Å, net of any in the perfect cell, on an atom, so that state might gain up to some tenths of an eV by relaxing.", "HSE06 often makes so wide a gap too narrow, by a few tenths of an eV or, in the widest, by over 2 eV, so levels may lie further from one edge or both than is given, and one just inside the true gap may be missed."], "on_the_method": {"known_error": "Twenty donors' levels were 0.13 eV from measured ones on average, but the eight deeper than 0.1 eV were 0.3 off and the worst 1.2."}}, "run_times": {"this_property": ["Our DFT code, r²SCAN single point (56 atoms, 12 k-points): 16 s on 16 vCPUs (Intel Xeon).", "Our DFT code, HSE06 single point with band energies (56 atoms, 8 k-points, bands at 1 k-point): 4.1 min on 32 vCPUs (Intel Xeon).", "Our DFT code, r²SCAN single point with band energies (56 atoms, 24 k-points, bands at 4 k-points): 23 s on 16 vCPUs (Intel Xeon).", "Our DFT code, r²SCAN DFPT Γ-point phonons, permittivity and Born charges with their ground state (56 atoms, 12 k-points, further k-points of its own for the field's response): 4.4 min on 16 vCPUs (Intel Xeon).", "pydefect, finite-size charge corrections, 16 runs: 2 to 5 s each on 4 vCPUs, summing to 37 s.", "Its runs, timed or not, include those on the perfect crystal, and the semilocal search for the defect's structures."]}}